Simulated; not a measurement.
{"formula": "ZrFe4In", "space_group": "F-43m", "property": "relaxed structure and formation energy", "method": {"name": "r²SCAN", "program": "dft", "known_error": "On magnetic metals in our tests, it missed measured formation enthalpies by 0.08 eV per atom and volumes by 2% on average. Its competing phases and elements may have used any of our builds. Put on one zero, their energies agreed within 0.13 meV per atom in nine of ten, but about one magnetic run in fifty ended in another state."}, "notes": ["A learned potential took the relaxation's first steps, and DFT finished it. No distortion of lower symmetry was looked for, except any that an order of spins or orbitals brings, so the crystal may be unstable against one.", "The hull is built from a list of measured and predicted phases of these elements, in the same method. Most of those were relaxed by a learned potential and then loosely by DFT, which in a few left the potential's cell as it was.", "In our tests the cohesive energies of 22 transition metals missed by 0.4 eV per atom on average, and a compound carries its elements' errors in proportion.", "The states at the Fermi level are averaged over about 0.1 eV.", "Our list of phases has no other structure of this formula, so none was compared.", "r²SCAN puts the magnetic metals Cr, Fe and Co too low in energy beside many of their compounds, so one that has been made can seem unstable, most of all where that element is among its competing phases. In our tests, the formation energies of CoSb, Co₂P, Zr₂Co, HfCo₂, FeGe, FeSi and Cr₃Si lay about 0.1 to 0.2 eV per atom above measured ones, but those of Pt's alloys with Cr or Fe (CrPt₃, FePt, FePt₃ and Fe₃Pt) lay about as far below.", "r²SCAN can give a metal moments that are too large, or that the real one lacks, and can choose the wrong order."], "values": {"formation_energy_eV_per_atom": -0.113, "energy_above_hull_meV_per_atom": 43, "cohesive_energy_eV_per_atom": 4.57, "band_gap_eV": 0.0, "states_at_fermi_level_per_eV_per_atom": 1.04, "unenhanced_sommerfeld_coefficient_mJ_per_K2_per_mol_of_atoms": 2.46, "density_g_per_cm3": 8.05, "volume_Å3_per_atom": 14.77, "magnetic_order": "ferrimagnetic", "kind_of_order_is_decided_in_this_method": true, "net_moment_μB_per_formula_unit": 8.76, "dimensions_of_bonding": 3, "is_polar": false, "nearest_neighbours_Å": {"Fe–Fe": 2.47, "Zr–Fe": 2.93, "Fe–In": 2.94}, "neighbours": {"Zr": "12 Fe at 2.93 Å and 4 In at 3.06 Å", "Fe": "6 Fe (3 at 2.47 and 3 at 2.53 Å), 3 Zr at 2.93 Å and 3 In at 2.94 Å [icosahedron]", "In": "12 Fe at 2.94 Å and 4 Zr at 3.06 Å"}, "lowest_mixture_of_other_formulas": [{"formula": "ZrFe5", "space_group": "F-43m", "share_of_atoms": 0.5, "formation_energy_eV_per_atom": -0.113, "structure_is_by_analogy": true}, {"formula": "ZrIn2", "space_group": "I4_1/amd", "share_of_atoms": 0.25, "formation_energy_eV_per_atom": -0.4, "structure_is_from": "the Materials Project"}, {"formula": "Fe", "share_of_atoms": 0.25}], "energy_above_that_mixture_meV_per_atom": 43}, "structure": {"cell": {"a": 7.077}, "sites": [["Zr", "4a", 0, 0, 0], ["Fe", "16e", 0.6264, 0.6264, 0.6264], ["In", "4c", 0.25, 0.25, 0.25]], "relaxed_in": "r²SCAN", "before_relaxation": {"source": "a calculated one from the Alexandria database", "space_group": "F-43m", "cell": {"a": 6.994}, "sites": [["Zr", "4a", 0, 0, 0], ["Fe", "16e", 0.6244, 0.6244, 0.6244], ["In", "4c", 0.25, 0.25, 0.25]]}}, "notes_on_the_results": {"notes": ["The formation energy is relative to ω-Zr (lower in r²SCAN than its usual form), ferromagnetic bcc Fe and tetragonal In.", "The relaxed crystal is itself among the listed phases, one built by analogy with a form of ZrNi₄In."]}, "run_times": {"relaxation_and_ground_state": ["The learned potential PET-OMat, first guess at the structure, which DFT may not use (6 atoms): 8 s on 4 vCPUs (Intel Xeon).", "r²SCAN single point, 2 runs (6 atoms, spin-polarised): 12 s (5×5×5 k-mesh) and 22 s (8×8×8 k-mesh, light settings) on 4 vCPUs (AMD EPYC).", "r²SCAN relaxation (6 atoms, 432 k-points, spin-polarised, 8 steps): 19 s on 4 vCPUs (AMD EPYC).", "r²SCAN relaxation, 3 runs (12 atoms, spin-polarised): from 16 s (256 k-points, 7 steps) to 39 s (216 k-points, 8 steps) on 16 vCPUs (AMD EPYC), summing to 74 s.", "r²SCAN single point, 8 runs: from 6 s (6 atoms, 8×8×8 k-mesh, light settings) to 32 s (12 atoms, 256 k-points, spin-polarised, light settings) on 4 vCPUs (AMD EPYC), summing to 2.5 min.", "r²SCAN single point, 2 runs (12 atoms, spin-polarised): 13 s (500 k-points) and 15 s (256 k-points, light settings) on 16 vCPUs (AMD EPYC).", "r²SCAN single point with band energies (6 atoms, 1,024 k-points, bands at 96 k-points, spin-polarised): 29 s on 4 vCPUs (AMD EPYC).", "Together these used 43 vCPU-minutes."]}}